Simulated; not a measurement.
{"formula": "YBi2O4Br", "space_group": "P4/mmm", "property": "relaxed structure and formation energy", "method": {"name": "r²SCAN", "program": "dft", "known_error": "On oxides and halides in our tests, it missed measured formation enthalpies by 0.07 eV per atom and volumes by 1% on average. Its competing phases and elements may have used any of our builds. Put on one zero, their energies agreed within 0.13 meV per atom in nine of ten, but about one magnetic run in fifty ended in another state."}, "notes": ["A learned potential took the relaxation's first steps, and DFT finished it. No distortion of lower symmetry was looked for, except any that an order of spins or orbitals brings, so the crystal may be unstable against one.", "The values with spin–orbit coupling rest on a further run, with no atom moved. All the others leave it out. In our tests on four compounds of Pb, formation energies lay 0.12 eV per atom below measured enthalpies on average without the coupling, and 0.03 below with it.", "The hull is built from a list of measured and predicted phases of these elements, in the same method. Most of those were relaxed by a learned potential and then loosely by DFT, which in a few left the potential's cell as it was.", "In our tests the cohesive energies of 22 transition metals missed by 0.4 eV per atom on average, and a compound carries its elements' errors in proportion.", "Without spin–orbit coupling, which lowers free atoms of Tl, Pb, Bi and Po, the cohesive energy is too high.", "Our list of phases has no other structure of this formula, so none was compared.", "The gap in r²SCAN is typically 20 to 30% too narrow, by our tests.", "With spin–orbit coupling a gap in r²SCAN is usually too narrow, so it needn't be nearer the real one than the gap without."], "values": {"formation_energy_eV_per_atom": -2.175, "energy_above_hull_meV_per_atom": 0, "cohesive_energy_eV_per_atom": 4.85, "band_gap_eV": 1.81, "gap_is_direct": false, "least_direct_gap_eV": 2.26, "density_g_per_cm3": 7.76, "volume_Å3_per_atom": 17.42, "magnetic_order": "none", "formation_energy_with_spin_orbit_eV_per_atom": -2.064, "band_gap_with_spin_orbit_eV": 1.59, "least_direct_gap_with_spin_orbit_eV": 2.06, "dimensions_of_bonding": 3, "is_polar": false, "nearest_neighbours_Å": {"Bi–O": 2.23, "Y–O": 2.38, "Bi–Br": 3.48}, "neighbours": {"Y": "8 O at 2.38 Å [YO₈ cube]", "Bi": "4 O at 2.23 Å and 4 Br at 3.48 Å", "O": "2 Bi at 2.23 Å and 2 Y at 2.38 Å", "Br": "8 Bi at 3.48 Å"}, "shortest_distances_of_other_pairs_Å": {"Y–Bi": 3.7, "Y–Y": 3.88, "Bi–Bi": 3.88}, "lowest_mixture_of_other_formulas": [{"formula": "Bi4O5Br2", "space_group": "P2_1", "share_of_atoms": 0.688, "formation_energy_eV_per_atom": -1.297, "structure_is_from": "the Materials Project"}, {"formula": "Y2O3", "space_group": "Ia-3", "share_of_atoms": 0.312, "formation_energy_eV_per_atom": -3.871, "structure_is_from": "the Materials Project"}], "energy_above_that_mixture_meV_per_atom": -73}, "measured": ["Measured at an unlisted temperature: a = 3.868 Å and c = 9.144 Å (Schmidt et al., Zeitschrift für anorganische und allgemeine Chemie 626, 125, 2000; COD 1526522). The relaxed volume is 1.9% larger. In the measured cell, the relaxed fractional coordinates put every atom within 0.04 Å of its measured place.", "Measured: volume 17.10 Å³/atom (diffraction)."], "structure": {"cell": {"a": 3.879, "c": 9.26}, "sites": [["Y", "1a", 0, 0, 0], ["Bi", "2h", 0.5, 0.5, 0.2679], ["O", "4i", 0, 0.5, 0.1488], ["Br", "1b", 0, 0, 0.5]], "relaxed_in": "r²SCAN", "before_relaxation": {"source": "a measured one from the Crystallography Open Database", "space_group": "P4/mmm", "cell": {"a": 3.868, "c": 9.144}, "sites": [["Y", "1a", 0, 0, 0], ["Bi", "2h", 0.5, 0.5, 0.272], ["O", "4i", 0, 0.5, 0.15], ["Br", "1b", 0, 0, 0.5]]}}, "notes_on_the_results": {"notes": ["Through its 8 O, Y shares edges with 4 Y and 8 Bi. Through its 4 O and 4 Br, Bi shares faces with 5 Bi, edges with 4 Y and 4 Bi, and corners with 8 Bi.", "The formation energy is relative to hcp Y (ferromagnetic in r²SCAN, unlike the real metal; the moments lower that metal by about 40 meV per Y atom), rhombohedral Bi, O₂ molecules and solid Br₂.", "The relaxed crystal is itself among the listed phases, one from the Materials Project, and the Materials Project or the COD lists a sample in its space group.", "No moments survive from a start with parallel spins.", "The band gap is indirect, from R to Γ. The least direct gap lies at Γ."]}, "run_times": {"relaxation_and_ground_state": ["r²SCAN single point, 2 runs (8 atoms): 4 s (75 k-points) and 7 s (72 k-points, spin-polarised) on 4 vCPUs.", "r²SCAN relaxation, 2 runs (8 atoms): 9 s (256 k-points, 2 steps) and 10 s (72 k-points, 6 steps) on 4 vCPUs (AMD EPYC).", "r²SCAN single point with band energies, 2 runs (8 atoms, 72 k-points): 6 s (bands at 14 k-points) and 12 s (bands at 63 k-points) on 4 vCPUs (AMD EPYC).", "r²SCAN+SOC single point with band energies (8 atoms, 75 k-points, bands at 12 k-points): 12 s on 4 vCPUs (AMD EPYC).", "r²SCAN+SOC single point with band energies (8 atoms, 75 k-points, with a search for the band edges over many further k-points): 6 s on 16 vCPUs (AMD EPYC).", "Together these used 5.6 vCPU-minutes."]}}